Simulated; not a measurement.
{"formula": "FePd3Sb8", "space_group": "R-3", "property": "Mössbauer parameters", "of": {"nucleus": "121Sb"}, "method": {"name": "r²SCAN", "program": "dft", "known_error": "In our tests its isomer shifts missed 16 measured ones by 0.5 mm/s on average, and its quadrupole couplings missed 83 measured ones of various elements, three of them Sb's, by 10% in the median."}, "notes": ["The parameters are for atoms at rest. Velocities are for the γ ray of 37.13 keV. The coupling is eQVzz, for the ground level's tabulated quadrupole moment Q of −543 mb (Stone, IAEA, INDC(NDS)-0833, 2021). A site's number counts its element's sites in the structure's order.", "The hyperfine field rests on the calculated magnetic order, leaves out its orbital and dipolar parts, and isn't given as a value. At Sb in Pd₂MnSb it was 15% too large (Phys. Rev. C 13, OSTI 7362589).", "The isomer shift is against InSb, from the density at the nucleus by a straight line that is fitted to the measured shifts of 16 sites. In our tests that line put InSb itself at +0.47 mm/s, and not at zero. How well it ranks similar crystals hasn't been tested.", "Spin–orbit coupling is left out, which can move the gradients at and beside Sb. In our tests it moved some heavy elements' by next to nothing, and Bi's in Bi₂Se₃ by over half.", "The gradients are those of the magnetic state, whose order, uneven filling of the orbitals or slight distortion can give a site a gradient or an asymmetry that the structure's symmetry forbids.", "Where the asymmetry is near 1, the signs and Vzz's axis say little.", "A range runs over a site's atoms, which the magnetic state makes differ.", "The remaining notes are on the crystal's structure and ground state.", "r²SCAN puts the magnetic metals Cr, Fe and Co too low in energy beside many of their compounds, so one that has been made can seem unstable, most of all where that element is among its competing phases.", "r²SCAN can give a metal moments that are too large, or that the real one lacks, and can choose the wrong order."], "caution": "Some of these results are doubtful; see the notes after them.", "structure": {"cell": {"a": 9.199, "c": 11.251}, "sites": [["Fe", "3a", 0, 0, 0], ["Pd", "9e", 0.5, 0, 0], ["Sb", "6c", 0, 0, 0.3738], ["Sb", "18f", 0.0012, 0.247, 0.1224]], "relaxed_in": "r²SCAN", "starting_structure": "a calculated one, made by putting other elements into a structure from the Materials Project or the Crystallography Open Database and relaxing it with the learned potential PET-OMat"}, "values": {"sites": {"Sb1": {"isomer_shift_mm_per_s": -1.05, "quadrupole_coupling_mm_per_s": -2.69, "Vzz_1e21_V_per_m2": 6.15, "asymmetry": 0.01, "Vzz_axis": "along c (towards a neighbouring Sb)", "contact_hyperfine_field_T": null}, "Sb2": {"isomer_shift_mm_per_s": -1.08, "quadrupole_coupling_mm_per_s": {"from": 4.07, "to": 4.2}, "Vzz_1e21_V_per_m2": {"from": -9.58, "to": -9.29}, "asymmetry": {"from": 0.77, "to": 0.81}, "contact_hyperfine_field_T": null}}, "mean_isomer_shift_mm_per_s": -1.08}, "ground_state": {"method": "r²SCAN", "program": "dft", "energy_above_hull_meV_per_atom": 47, "magnetic_order": "antiferromagnetic"}, "notes_on_the_results": {"notes": ["At Sb1, a coarser mesh of k-points changes the quadrupole coupling by 0.28 mm/s.", "At Sb1 the calculation gives a contact hyperfine field of size 0.3 T.", "At Sb2, a coarser mesh of k-points changes the quadrupole coupling by 0.49 mm/s.", "At Sb2 the calculation gives a contact hyperfine field of size 2.8 to 12.0 T.", "By Löwdin's projections, Sb1's valence shell holds 1.72 s and 3.27 p electrons, of which the p orbital along the axis of Vzz holds 1.00 electrons, and the two across it 1.14 each on average; Sb2's valence shell holds 1.74 s and 3.31 p electrons, of which the p orbital along the axis of Vzz holds 1.19 electrons, and the two across it 1.06 each on average. These counts move charge from anions to cations, so they compare only between sites with like neighbours, and to about 0.03 electron. In our tests an imbalance of under 0.2 electron followed the gradient poorly. In a few test crystals an s electron was worth about −19 mm/s of shift, and a p electron +1."]}, "run_times": {"this_property": ["r²SCAN single point with electric field gradients, 2 runs (24 atoms, spin-polarised): 2.9 min (160 k-points) and 90 min (350 k-points) on 32 vCPUs.", "r²SCAN single point with electric field gradients, with its SCF unconverged (24 atoms, 160 k-points, spin-polarised): 13 min on 16 vCPUs (AMD EPYC).", "r²SCAN single point, with its SCF unconverged (24 atoms, 160 k-points, spin-polarised): 11 min on 16 vCPUs (AMD EPYC).", "r²SCAN single point (24 atoms, 160 k-points, spin-polarised): 24 min on 32 vCPUs (AMD EPYC).", "Together these used 69 vCPU-hours."]}}